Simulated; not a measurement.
{"formula": "BiZnO2F", "space_group": "P4mm", "property": "orbital make-up of the electronic states", "method": {"name": "r²SCAN, with Löwdin's projections of the states", "program": "our DFT code", "known_error": "In our tests on 61 crystals, our DFT code and VASP agreed within 0.05 eV on a centre and 1 point on a share nine times in ten, but another choice of orbitals often changes a share by 10 to 60% of itself, and typically moves a centre by 0.1 eV, or by 0.3 for an early metal's d and 0.7 for a metal's p."}, "notes": ["Our DFT code projects the states on free atoms' orbitals, made orthogonal by Löwdin's method, and our own script averages over energy, so counts and shares are approximate.", "A shell's centre is the mean energy of the middle 80% of its filled states, over all its element's atoms, and its marks are the means around their 10% and 90% points. Its count includes its share of the bonds, so a formally empty shell has one too.", "What a shell has below the lowest energy that is counted, as in the 2s bands of N, O and F, is left out, so its count can be short.", "In our tests against measurement (in arXiv:1505.05245 and arXiv:2007.11150), r²SCAN put the d states of Zn and Cd 1.6 to 3.2 eV too high.", "Energies are from the valence-band top, and states are counted down to −12 eV, or −17 for Bi 6s and Zn 3d. A shell may have gaps between its marks, so its centre is a mean and needn't be a level. Weight in a distant band can pull a mark far out, and the centre too.", "The shares of the highest filled and the lowest empty state are means over any states that are degenerate with them. Those within 0.3 eV can differ, since a flatter band nearby can outweigh that state.", "The rest of the states lies in shells that aren't named, such as most elements' outer s, or in no orbital, as between the atoms. Most metals' empty p shells aren't projected on, so their neighbours' counts and shares take in part of that weight.", "These states are calculated without spin–orbit coupling, which would split Bi 6p.", "The remaining notes are on the crystal's structure and ground state.", "The gap of an oxide of Zn, Cd, In or tetravalent Sn in r²SCAN is often half the real one.", "With spin–orbit coupling a gap in r²SCAN is usually too narrow, so it needn't be nearer the real one than the gap without."], "structure": {"cell": {"a": 3.823, "c": 4.951}, "sites": [["Bi", "1a", 0, 0, 0], ["Zn", "1b", 0.5, 0.5, 0.3766], ["O", "2c", 0.5, 0, 0.2331], ["F", "1b", 0.5, 0.5, 0.7693]], "relaxed_in": "r²SCAN", "starting_structure": "a calculated one from the Open Quantum Materials Database"}, "values": {"filled_shells": {"Bi 6s": {"electrons_per_atom": 1.7, "centre_eV": -8.94, "lower_mark_eV": -10.6, "upper_mark_eV": -2.2}, "Bi 6p": {"electrons_per_atom": 1.4, "centre_eV": -3.95, "lower_mark_eV": -6.1, "upper_mark_eV": -1.6}, "Zn 3d": {"electrons_per_atom": 9.9, "centre_eV": -4.83, "lower_mark_eV": -6.0, "upper_mark_eV": -2.6}, "O 2p": {"electrons_per_atom": 5.1, "centre_eV": -3.31, "lower_mark_eV": -6.5, "upper_mark_eV": -1.2}, "F 2p": {"electrons_per_atom": 5.7, "centre_eV": -4.25, "lower_mark_eV": -6.0, "upper_mark_eV": -2.6}}, "shares_within_0.3_eV_of_the_valence_band_top_percent": {"O 2p": 79, "Zn 3d": 19, "Bi 6p": 1, "the rest": 1}, "shares_within_0.3_eV_of_the_conduction_band_bottom_percent": {"Bi 6p": 78, "O 2p": 3, "Bi 6s": 2, "F 2p": 1, "the rest": 15}, "shares_of_the_highest_filled_state_percent": {"O 2p": 81, "Zn 3d": 19, "the rest": 1}, "shares_of_the_lowest_empty_state_percent": {"Bi 6p": 81, "Bi 6s": 2, "F 2p": 1, "O 2p": 1, "the rest": 16}}, "ground_state": {"method": "r²SCAN", "program": "our DFT code", "energy_above_hull_meV_per_atom": 27, "magnetic_order": "none"}, "run_times": {"this_property": ["Our DFT code, r²SCAN single point with density of states (5 atoms, 245 k-points, 2,475-point k-mesh for the density of states): 16 s on 4 vCPUs (AMD EPYC)."]}}